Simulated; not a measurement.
{"formula": "CuTa2O6", "space_group": "Pmmm", "property": "Bader charges", "method": {"name": "r²SCAN+U (U = 3 eV on Cu), with Bader's analysis of the density", "program": "our DFT code", "known_error": "In our tests on over 100 crystals, our DFT code's and VASP's mean charges of an element differed by 0.01 e in the median, and by about 0.3 e at most, in perchlorates, where our DFT code's match a calculation with all the electrons."}, "notes": ["Sites are numbered by element in the order of the structure's list, and are given only where an element's atoms differ by 0.05 e or more.", "A Bader charge is not an oxidation state: in a salt it's usually smaller, and in an alloy it also counts how the atoms share the space.", "Our own script averages the atoms' charges, and gives any maximum of the density on a bond between two like atoms of a non-metal or metalloid to those atoms.", "The values leave out spin–orbit coupling.", "The remaining notes are on the crystal's structure and ground state.", "In our tests on ten oxides and oxychlorides of divalent Cu, the gap in r²SCAN with a U missed measured ones by 0.4 eV on average, and was from 1.0 too narrow to 0.4 too wide.", "r²SCAN+U can choose the wrong magnetic order, or give one to a crystal that really has none."], "values": {"mean_charges_e": {"Cu": 1.24, "Ta": 3.07, "O": -1.23}, "charges_of_unlike_sites_e": {"O1": -1.26, "O2": -1.25, "O3": -1.2, "O4": -1.19, "O5": -1.26, "O6": -1.23, "O7": -1.25, "O8": -1.19, "O9": -1.25, "O10": -1.2, "O11": -1.24}, "mean_basin_volumes_Å3": {"Cu": 9.4, "Ta": 9.0, "O": 13.0}}, "structure": {"cell": {"a": 7.505, "b": 7.536, "c": 15.048}, "sites": [["Cu", "1a", 0, 0, 0], ["Cu", "1b", 0.5, 0, 0], ["Cu", "1c", 0, 0, 0.5], ["Cu", "1g", 0, 0.5, 0.5], ["Cu", "2r", 0, 0.5, 0.2516], ["Cu", "2s", 0.5, 0, 0.2475], ["Ta", "8A", 0.2507, 0.2559, 0.1255], ["Ta", "8A", 0.2556, 0.2489, 0.3761], ["O", "4u", 0, 0.179, 0.4039], ["O", "4u", 0, 0.1816, 0.0944], ["O", "4v", 0.5, 0.296, 0.1483], ["O", "4v", 0.5, 0.3067, 0.3522], ["O", "4w", 0.3057, 0, 0.1606], ["O", "4w", 0.3093, 0, 0.3398], ["O", "4x", 0.1844, 0.5, 0.4065], ["O", "4x", 0.2049, 0.5, 0.0969], ["O", "4y", 0.313, 0.1844, 0], ["O", "4z", 0.2989, 0.2038, 0.5], ["O", "8A", 0.1804, 0.3103, 0.2506]], "relaxed_in": "r²SCAN+U (U = 3 eV on Cu)", "starting_structure": "a calculated one from the Materials Project"}, "ground_state": {"method": "r²SCAN+U", "program": "our DFT code", "energy_above_hull_meV_per_atom": 0, "magnetic_order": "ferrimagnetic"}, "run_times": {"this_property": ["Our DFT code, r²SCAN+U single point with Bader charges (72 atoms, 64 k-points, spin-polarised): 6.5 min on 16 vCPUs (Intel Xeon)."]}}